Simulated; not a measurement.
{"material": "amorphous SiO₂/largely crystalline HfO₂ with an oxide layer of 50% Ge and 50% V, at 3.6×10¹⁴ cations/cm²", "family": "thinner and thicker dipole layers between amorphous silica and largely crystalline hafnia", "design": {"dopant": "V", "codopant": "Ge", "share": 50, "cations": 4}, "added_cations_1e14_per_cm2": {"Ge": 1.81, "V": 1.81}, "method": "Learned potentials made this structure. NEP89 quenched the two films, and PET-MAD relaxed them, and then, with every mass set to 25 u, melted the middle of the stack at 5000 K, held it at 3200 K for 4.5 ps, cooled it to 1400 K in 9 ps and then to 100 K, and relaxed it. r²SCAN at 500 eV (PAW, Γ point, dipole correction) then relaxed it for up to 12 steps, towards 0.12 eV/Å. Atoms tagged 0 stayed where the potentials put them, and those tagged 2 moved as one body. The undoped stacks' and crystalline oxides' values were calculated beforehand in the DFT code, with the same PAW files. A threshold shift is the vacuum step of a blank, which is the same stack with a layer of HfO₂, less this stack's. The blank's layer has as many cations as this one. What HSE06 adds to the blank is taken from a blank with eight. No cell was tested for whether bonds still join the silica to the hafnia.", "check_against_measurements": "At this dose the method failed its check. With La, Al and Y, mean shifts from the blank were 0.165 V off, where predicting no shift gives 0.166, though the three came out in the measured order. From the stack with no layer, which wasn't the check's zero, they were 0.05 V off. The measured values were interpolated or scaled from other doses, and the other elements and quantities are unchecked at this one. No measured shift was compared for Ge. No measured shift was compared for V.", "limits": "There is no silicon channel, gate metal or fixed charge, and the layer was put at the interface by hand. The potentials have no explicit long-range electrostatics. PET-MAD's energies favour large dipoles more than r²SCAN's do, so it probably exaggerates differences between layers. The slab's free faces can set its gap. The melt's height is fixed by an assumed volume for each oxide, which the added thickness mostly repeats.", "note": "This is one small glass. Its step scatters from glass to glass by 0.6 to 1.2 V, depending on the layer, so only the mean of many is a prediction. A state's shares are as the DFT code divides it among the atoms, and another division would give other shares.", "zero_of_the_shifts": "The blank only adds HfO₂ to HfO₂, which should shift nothing, yet its vacuum step lies 0.21 ± 0.05 V from that of the stack with no layer, for an unknown cause. So the zero of these shifts is unsure by about that much, and those from the blank were mostly more negative than the measured ones. This layer's mean shift is negative from the blank and positive from the stack with no layer, so the calculation doesn't show which way it moves a threshold.", "threshold_shift_of_all_cells_V": {"mean": -0.14, "standard_error": 0.072, "cells": 121, "mean_from_the_stack_with_no_layer": 0.063}, "left_out_of_the_mean_because": "the gap was under 0.2 eV", "r2SCAN": {"vacuum_step_hafnia_less_silica_eV": -2.762, "slab_gap_eV": 0.034, "highest_filled_state_shares": {"Si": 0.05, "O": 0.94, "Hf": 0.0, "V": 0.0, "Ge": 0.0}, "lowest_empty_state_shares": {"Si": 0.0, "O": 0.26, "Hf": 0.05, "V": 0.69, "Ge": 0.0}, "threshold_shift_V": 1.427, "largest_force_left_eV_per_angstrom": 0.079, "dopants": {"Ge": {"effective_coordination_number": 3.97, "oxygen_bond_angstrom": 1.747, "share_of_its_oxygens_on_Si": 0.62, "share_of_its_oxygens_on_Hf": 0.38}, "V": {"effective_coordination_number": 3.88, "oxygen_bond_angstrom": 1.745, "share_of_its_oxygens_on_Si": 0.2, "share_of_its_oxygens_on_Hf": 0.8}}, "Si_O_Si_bridges": 41, "oxygens_on_one_Si": 14, "O_O_bonds": 0}, "structure_from_the_learned_potentials": {"cell_angstrom": [10.5, 10.5, 28.0], "elements": "Si O O Si Si O O O O Si O O O Si O Si O Si O O O O Si O Si Si Si Si O O Si O O O Si Si Si Si O O O O Si O O O Si O O O O O O O O Si O O O O O O O O O Si O Si O Si O Si O O O Hf O O Hf O Hf Hf Hf O O Hf Hf O Hf O O O Hf O Hf O O O O O Hf Hf O O Hf O Hf O O O O O O Hf Hf O O Hf O O O O O Hf O Hf O O O Hf O Hf O O O Hf Hf O O Hf O O O O O O V O O O Ge O O O V O Ge", "tags": "0111101011101010110111000111001100110100100001010011111111011110001000012122112121212112222112111121222122111121111221221211222222122112121121211111111111111", "positions_angstrom": [[6.169, 8.598, 8.44], [9.764, 9.508, 11.986], [9.929, 3.155, 9.657], [8.682, 0.109, 11.489], [0.409, 3.568, 13.818], [3.147, 6.063, 6.681], [1.483, 4.546, 10.678], [7.966, 6.501, 5.938], [2.613, 9.079, 9.62], [5.707, 0.474, 11.426], [8.601, 1.12, 12.784], [3.481, 0.656, 8.101], [4.527, 3.489, 14.111], [1.668, 5.991, 7.371], [4.663, 7.223, 12.085], [1.436, 3.488, 6.072], [2.033, 3.695, 13.818], [0.62, 8.693, 12.371], [7.749, 8.847, 8.632], [10.193, 4.828, 14.627], [5.372, 1.228, 10.068], [10.447, 8.659, 9.241], [9.06, 3.06, 6.418], [9.16, 4.525, 7.062], [2.323, 1.757, 8.289], [10.45, 4.085, 10.852], [3.013, 4.09, 10.387], [1.44, 8.042, 9.674], [2.502, 4.258, 5.059], [5.231, 5.897, 5.281], [8.975, 7.986, 9.252], [10.35, 3.386, 12.328], [0.892, 1.212, 8.81], [1.892, 6.64, 8.851], [5.082, 6.555, 10.646], [0.463, 1.771, 16.097], [6.396, 6.218, 6.425], [3.266, 10.239, 12.942], [6.425, 4.864, 7.362], [9.197, 1.808, 7.451], [4.372, 10.144, 11.767], [5.918, 7.503, 7.281], [6.14, 3.351, 6.785], [2.119, 2.193, 6.736], [5.834, 2.175, 7.855], [3.173, 1.269, 13.498], [3.899, 4.96, 5.708], [1.764, 9.818, 12.593], [10.445, 3.09, 5.477], [4.702, 3.563, 6.036], [5.902, 1.565, 12.645], [3.521, 3.228, 11.676], [9.426, 5.296, 10.84], [3.88, 6.637, 14.478], [1.08, 7.621, 11.258], [3.339, 2.854, 13.22], [3.973, 5.407, 10.212], [9.088, 0.775, 10.054], [7.493, 2.953, 5.903], [5.427, 7.838, 9.703], [2.962, 2.997, 9.178], [8.404, 7.618, 10.751], [0.464, 5.437, 18.125], [9.209, 6.753, 8.269], [0.376, 6.528, 6.451], [5.028, 0.92, 8.519], [7.104, 10.124, 11.346], [9.854, 1.72, 8.934], [5.696, 10.062, 8.019], [9.309, 6.097, 6.821], [1.32, 4.409, 7.432], [4.647, 7.744, 13.611], [7.378, 10.178, 21.123], [8.706, 6.716, 15.613], [2.124, 2.442, 22.889], [5.628, 3.813, 21.414], [7.874, 5.664, 13.128], [1.141, 3.025, 16.953], [3.88, 6.397, 22.516], [9.608, 1.686, 17.06], [2.128, 3.812, 21.416], [5.432, 10.312, 17.416], [9.127, 9.064, 21.416], [6.716, 8.476, 16.795], [5.63, 5.252, 22.94], [7.419, 4.833, 18.738], [0.12, 7.401, 18.827], [7.376, 7.652, 20.932], [0.38, 6.399, 22.516], [0.375, 7.651, 20.932], [9.127, 7.693, 22.889], [7.312, 0.173, 17.942], [2.065, 9.971, 17.681], [5.629, 0.002, 22.939], [0.302, 6.765, 15.36], [9.252, 8.847, 19.262], [3.682, 3.923, 17.092], [8.618, 6.509, 18.588], [2.125, 7.692, 22.891], [1.346, 0.432, 16.078], [2.127, 9.063, 21.418], [7.379, 6.398, 22.515], [3.872, 7.651, 20.933], [5.585, 1.913, 17.34], [0.378, 1.149, 22.514], [0.378, 10.176, 21.126], [0.277, 2.507, 18.816], [6.103, 5.422, 15.541], [5.968, 6.553, 18.705], [2.026, 8.531, 19.224], [0.374, 2.4, 20.93], [5.571, 9.106, 19.232], [9.075, 3.67, 19.314], [7.879, 4.866, 14.913], [7.409, 8.178, 18.741], [9.128, 0.002, 22.94], [3.871, 2.4, 20.93], [4.235, 4.93, 15.363], [0.379, 4.928, 21.127], [2.128, 0.001, 22.94], [2.13, 3.487, 19.2], [5.625, 2.443, 22.885], [6.232, 7.983, 14.07], [4.137, 7.533, 18.822], [2.13, 5.25, 22.941], [3.878, 1.149, 22.514], [9.125, 2.443, 22.885], [3.878, 4.927, 21.126], [5.625, 7.693, 22.888], [9.128, 3.814, 21.414], [3.664, 0.677, 18.202], [7.378, 1.15, 22.512], [3.877, 10.176, 21.126], [0.976, 0.703, 18.763], [6.72, 0.629, 15.302], [5.627, 9.064, 21.415], [4.13, 2.68, 18.612], [7.373, 2.403, 20.929], [5.675, 3.802, 19.289], [7.564, 1.85, 16.751], [9.129, 5.252, 22.94], [2.954, 5.988, 18.427], [7.379, 4.929, 21.124], [3.872, 8.796, 17.27], [1.987, 5.576, 15.976], [0.466, 7.823, 13.782], [7.506, 8.083, 15.263], [8.517, 9.225, 14.866], [0.047, 2.212, 14.619], [7.724, 3.943, 17.02], [7.207, 1.434, 13.78], [6.434, 5.644, 10.805], [3.883, 9.146, 13.993], [0.615, 8.021, 16.97], [1.98, 4.854, 17.574], [7.706, 2.851, 14.721], [8.001, 6.064, 11.425]]}, "structure_after_r2SCAN": {"cell_angstrom": [10.5, 10.5, 28.0], "elements": "Si O O Si Si O O O O Si O O O Si O Si O Si O O O O Si O Si Si Si Si O O Si O O O Si Si Si Si O O O O Si O O O Si O O O O O O O O Si O O O O O O O O O Si O Si O Si O Si O O O Hf O O Hf O Hf Hf Hf O O Hf Hf O Hf O O O Hf O Hf O O O O O Hf Hf O O Hf O Hf O O O O O O Hf Hf O O Hf O O O O O Hf O Hf O O O Hf O Hf O O O Hf Hf O O Hf O O O O O O V O O O Ge O O O V O Ge", "tags": "0111101011101010110111000111001100110100100001010011111111011110001000012122112121212112222112111121222122111121111221221211222222122112121121211111111111111", "positions_angstrom": [[6.169, 8.598, 8.44], [9.809, 9.533, 11.981], [9.939, 3.157, 9.65], [8.717, 0.118, 11.493], [0.526, 3.62, 13.755], [3.147, 6.063, 6.681], [1.526, 4.533, 10.67], [7.966, 6.501, 5.938], [2.63, 9.094, 9.628], [5.758, 0.487, 11.41], [8.64, 1.134, 12.795], [3.481, 0.656, 8.101], [4.643, 3.54, 14.05], [1.668, 5.991, 7.371], [4.653, 7.237, 12.059], [1.436, 3.488, 6.072], [2.139, 3.739, 13.717], [0.689, 8.747, 12.328], [7.749, 8.847, 8.632], [10.357, 4.894, 14.571], [5.41, 1.24, 10.06], [10.471, 8.675, 9.208], [9.06, 3.06, 6.418], [9.16, 4.525, 7.062], [2.323, 1.757, 8.289], [10.484, 4.098, 10.821], [3.056, 4.1, 10.347], [1.47, 8.058, 9.65], [2.502, 4.258, 5.059], [5.231, 5.897, 5.281], [9.0, 8.009, 9.223], [10.38, 3.413, 12.308], [0.892, 1.212, 8.81], [1.892, 6.64, 8.851], [5.1, 6.566, 10.63], [0.73, 1.894, 16.052], [6.396, 6.218, 6.425], [3.311, 10.291, 12.898], [6.425, 4.864, 7.362], [9.197, 1.808, 7.451], [4.428, 10.157, 11.744], [5.918, 7.503, 7.281], [6.14, 3.351, 6.785], [2.119, 2.193, 6.736], [5.834, 2.175, 7.855], [3.262, 1.321, 13.462], [3.899, 4.96, 5.708], [1.808, 9.902, 12.529], [10.445, 3.09, 5.477], [4.702, 3.563, 6.036], [5.947, 1.58, 12.639], [3.63, 3.248, 11.615], [9.469, 5.318, 10.807], [4.031, 6.725, 14.493], [1.107, 7.647, 11.238], [3.45, 2.901, 13.16], [4.003, 5.425, 10.174], [9.093, 0.783, 10.058], [7.493, 2.953, 5.903], [5.447, 7.854, 9.71], [2.984, 3.002, 9.152], [8.454, 7.657, 10.738], [0.819, 5.632, 18.104], [9.209, 6.753, 8.269], [0.376, 6.528, 6.451], [5.028, 0.92, 8.519], [7.144, 10.128, 11.364], [9.854, 1.72, 8.934], [5.696, 10.062, 8.019], [9.309, 6.097, 6.821], [1.32, 4.409, 7.432], [4.715, 7.824, 13.555], [7.732, 10.414, 21.014], [8.909, 6.812, 15.52], [2.478, 2.678, 22.779], [5.982, 4.049, 21.304], [7.98, 5.752, 13.095], [1.443, 3.159, 16.85], [4.234, 6.633, 22.407], [9.918, 1.817, 17.086], [2.482, 4.048, 21.306], [5.771, 10.455, 17.204], [9.481, 9.3, 21.307], [6.916, 8.515, 16.636], [5.985, 5.488, 22.83], [7.764, 5.084, 18.622], [0.444, 7.598, 18.722], [7.731, 7.888, 20.822], [0.734, 6.635, 22.407], [0.729, 7.887, 20.822], [9.482, 7.929, 22.78], [7.716, 0.108, 17.755], [2.422, 10.172, 17.576], [5.984, 0.238, 22.83], [0.509, 6.837, 15.316], [9.613, 9.079, 19.178], [4.024, 4.011, 17.019], [8.961, 6.766, 18.43], [2.479, 7.928, 22.782], [1.584, 0.544, 15.99], [2.481, 9.299, 21.308], [7.734, 6.634, 22.406], [4.227, 7.887, 20.823], [6.117, 2.042, 17.565], [0.732, 1.385, 22.404], [0.732, 10.412, 21.016], [0.62, 2.703, 18.732], [6.333, 5.506, 15.475], [6.328, 6.786, 18.63], [2.368, 8.749, 19.11], [0.728, 2.636, 20.82], [5.905, 9.327, 19.124], [9.419, 3.921, 19.222], [8.111, 4.939, 14.858], [7.766, 8.489, 18.576], [9.482, 0.238, 22.83], [4.226, 2.636, 20.821], [4.47, 5.011, 15.289], [0.734, 5.164, 21.017], [2.483, 0.237, 22.831], [2.472, 3.695, 19.111], [5.979, 2.679, 22.776], [6.301, 8.103, 13.952], [4.506, 7.722, 18.704], [2.485, 5.486, 22.832], [4.232, 1.385, 22.405], [9.479, 2.679, 22.776], [4.232, 5.163, 21.017], [5.98, 7.929, 22.778], [9.482, 4.05, 21.304], [4.002, 0.921, 17.922], [7.733, 1.386, 22.403], [4.231, 10.412, 21.017], [1.406, 0.934, 18.697], [6.747, 0.74, 15.34], [5.982, 9.3, 21.306], [4.502, 2.852, 18.557], [7.728, 2.639, 20.82], [6.01, 4.077, 19.2], [7.909, 1.978, 16.692], [9.483, 5.488, 22.83], [3.354, 6.184, 18.234], [7.733, 5.165, 21.014], [4.214, 8.994, 17.158], [2.204, 5.609, 15.874], [0.594, 7.9, 13.754], [7.642, 8.117, 15.093], [8.579, 9.326, 14.707], [0.169, 2.29, 14.609], [8.068, 4.078, 16.938], [7.248, 1.48, 13.771], [6.46, 5.668, 10.825], [3.903, 9.194, 13.956], [0.879, 8.145, 16.853], [2.311, 5.0, 17.501], [7.834, 2.885, 14.699], [8.05, 6.1, 11.376]]}, "run_times": ["melt and quench of 2 cells with the learned potential PET-MAD, 64 runs (157 atoms): 1,964 to 4,456 s each on 4 vCPUs (AMD EPYC, Intel Xeon).", "r²SCAN relaxation, 128 runs (157 atoms): 90 to 927 s each on 16 vCPUs (AMD EPYC, Intel Xeon).", "HSE06 single point, 4 runs (157 atoms): 409 to 701 s each on 16 vCPUs (AMD EPYC)."]}